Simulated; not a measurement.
{"formula": "Na2PtS2", "space_group": "Cmc2_1", "property": "band gap", "method": {"name": "HSE06, without phonons or spin–orbit coupling, but for the values that name the coupling", "program": "dft", "known_error": "In our tests on nine compounds of Pd, Pt or Ir without moments, none an oxide, fluoride or chloride, HSE06 missed the measured gap by 0.3 eV on average, either way."}, "notes": ["HSE06's band edges were sought on its k-mesh, at points where the ground state's bands lie at or near their edges, and where its own levels pointed to a narrower gap. So a place that symmetry doesn't fix is usually taken from those bands, and is only rough.", "The change that spin–orbit coupling makes to the gap is from HSE06 made self-consistent with it.", "Coordinates of k are in the reciprocal axes of the conventional cell."], "structure": {"cell": {"a": 3.56, "b": 10.368, "c": 10.844}, "sites": [["Na", "4a", 0, 0.0676, 0], ["Na", "4a", 0, 0.3282, 0.2156], ["Pt", "4a", 0, 0.3647, 0.8772], ["S", "4a", 0, 0.0506, 0.2593], ["S", "4a", 0, 0.2198, 0.4955]], "relaxed_in": "r²SCAN", "starting_structure": "a calculated one from the Materials Project"}, "values": {"band_gap_eV": 2.25, "gap_type": "indirect", "valence_top_at": "zone-boundary point k = (0, 1, 0)", "conduction_bottom_at": "near k = (0.25, 0.01, 0)", "least_direct_gap_eV": 2.8, "least_direct_gap_at": "near k = (0.21, 0, 0)", "band_gap_with_spin_orbit_eV": 2.26, "least_direct_gap_with_spin_orbit_eV": 2.71}, "ground_state": {"method": "r²SCAN", "program": "dft", "energy_above_hull_meV_per_atom": 0, "band_gap_eV": 1.42, "band_gap_with_spin_orbit_eV": 1.41, "magnetic_order": "none"}, "run_times": {"this_property": ["HSE06 single point with band energies, 2 runs (10 atoms, bands at 2 k-points): 16 s (24 k-points) and 39 s (96 k-points) on 16 vCPUs (AMD EPYC).", "HSE06+SOC single point with band energies (10 atoms, 24 k-points, bands at 2 k-points): 2.4 min on 16 vCPUs (AMD EPYC).", "Together these used 53 vCPU-minutes."]}}